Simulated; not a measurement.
{"formula": "Cu2O2F", "space_group": "I4/mmm", "property": "optical response and colour of a metal", "method": {"name": "r²SCAN", "program": "dft", "known_error": "In our tests on 21 metals, its reflectance near 633 nm missed the measured one by 4 percentage points in the median, but by 19 to 28 in copper, TiN and AuAl₂, and in an earlier test by 38 in VN."}, "notes": ["The spectrum is that of independent particles, without local fields or spin–orbit coupling. The free electrons' damping isn't calculated, but taken as 0.1 eV. The transitions between bands are smeared by 0.1 eV, and their lifetimes, which would smooth peaks and dips, are left out.", "A reflectance is a flat surface's at normal incidence, and the colour is that of its mirror reflection in daylight. They and ε are means over polarisations. The film is free-standing and has that mean ε, and the sunlight is AM1.5G. The sphere is far smaller than the wavelength, and a value for a range is a mean over photon energy. The dip is the lowest clear local minimum from 390 to 750 nm, and its place is only rough.", "The lowest plasmon is taken as the first energy at which ε₁ rises through zero with an ε₂ under 2, or under 5 if that zero is sharp. The strongest peak of energy loss can lie far higher.", "The remaining notes are on the crystal's structure and ground state.", "Without a U, r²SCAN can turn an insulating oxide or halide with moments into a metal.", "r²SCAN can give a metal moments that are too large, or that the real one lacks, and can choose the wrong order."], "caution": "Some of these results are doubtful; see the notes after them.", "structure": {"cell": {"a": 3.751, "c": 9.649}, "sites": [["Cu", "4e", 0, 0, 0.1992], ["O", "4d", 0, 0.5, 0.25], ["F", "2a", 0, 0, 0]], "relaxed_in": "r²SCAN", "starting_structure": "a calculated one from the Alexandria database"}, "values": {"unscreened_plasma_energy_of_free_electrons_eV": 1.9, "polarisation_of_plasmon_and_onset": "across c", "lowest_plasmon_eV": 0.55, "interband_onset_eV": null, "width_of_clear_window_above_plasmon_eV": 0.09, "reflectance_percent": {"450 nm": 36, "550 nm": 56, "633 nm": 61, "650 nm": 61}, "permittivity_at_633_nm": {"ε1": -3.4, "ε2": 6.3}, "dip_in_reflectance": {"wavelength_nm": 400, "reflectance_percent": 19}, "interband_ε2": {"0.5 eV": 1.6, "0.75 eV": 13, "1 eV": 13, "1.25 eV": 17, "1.5 eV": 19, "2 eV": 6.0, "3 eV": 3.0, "5 eV": 0.47}, "plasmonic_quality_−ε1/ε2_at_633_nm": 0.54, "colour_CIELAB": {"L*": 79, "a*": -4, "b*": 20, "C*": 21}, "sunlight_absorbed_by_an_opaque_piece_percent": 49, "daylight_through_a_10_nm_film_percent": 61, "width_of_hyperbolic_range_eV": null, "absorption_of_a_small_sphere_in_water_um2_per_um3": {"400 to 700 nm": 42, "700 to 1350 nm": 7.7}, "mean_interband_ε2_from_800_to_2500_nm": 13}, "ground_state": {"method": "r²SCAN", "program": "dft", "energy_above_hull_meV_per_atom": 162, "magnetic_order": "antiferromagnetic"}, "notes_on_the_results": {"notes": ["The free electrons' plasma energy is 1.90 eV (2.0 across c and 1.7 along c). The plasmon is given for light polarised across c, where the crystal conducts best. With the transitions between bands, the lowest plasmon lies at 0.55 eV, where that polarisation's ε₁ rises through zero and ε₂, with the free electrons' part, is 3.1. With such a loss a zero counts only if its width is under a fifth of its energy, and this one's width is 0.10 eV, which depends on the assumed damping. By axis, the lowest plasmons are: 0.55 eV across c and 2.85 eV (a zero at 0.39 eV is too damped) along c.", "Up to 8 eV, the mean ε₂ of the transitions between bands has local peaks of 17 at 0.9 eV, 23 at 1.4 eV, 5.3 at 3.3 eV and 1.8 at 5.9 eV. For light polarised across c, the ε₂ of the transitions between bands is already over 1 at 0.3 eV, the lowest energy that is looked at, so no onset is given. But it falls under 1 higher up. Counting only energies below 5 eV, it stays there longest from 4.22 eV, and that stretch ends at 5.71 eV. It stays under 1 from the plasmon up to 0.64 eV, which is a clear window of 0.09 eV, less than the transitions are smeared by.", "At 633 nm, by axis, ε is −2.9 + 9.0i across c and −4.4 + 0.90i along c. Depending on the polarisation, the reflectance runs from 47 to 85%, a contrast of 38 points.", "Between 0.5 and 5 eV, a small sphere of it in water absorbs with its most prominent peak at 2.03 eV, where its cross-section for each volume is 107 μm² per μm³ and ε is −3.5 + 0.81i for the polarisation that absorbs most. The sphere's plasmon needs ε₁ near −3.5 and a small ε₂.", "From 3.43 eV to 3.66 eV the crystal is hyperbolic: ε₁ is negative for one polarisation and positive for another, and in both larger in size than ε₂. The loss matters least at 3.52 eV, where ε is −3.0 + 2.6i across c and 0.84 + 0.24i along c. Its lower end is set by the negative ε₁, and just beyond it ε is −4.5 + 4.5i across c. Its upper end is set by the negative ε₁, and just beyond it ε is −1.9 + 1.9i across c.", "r²SCAN puts the filled d bands of Cu too high, so any transitions from them begin too low, in a true metal by some tenths of an eV. These are the figures of the magnetic order that is given, and can change much with that order. The plasma energy and colour can be far off if the moments are false. Its magnetic order, with its orbitals, has less symmetry than the structure, and so adds to any difference between polarisations. Domains, or warmth, would average that part out.", "The order of its spins splits polarisations that the structure makes alike, so its contrast between polarisations and any hyperbolic range may owe something to that order, and aren't given as values.", "The remaining notes are on the crystal's structure and ground state.", "In its magnetic order, a distortion strains the crystal by up to 0.3%, which is averaged out in the structure that is given."]}, "run_times": {"this_property": ["r²SCAN single point with independent-particle optics (10 atoms, 800 k-points, 200-point k-mesh for the optics, 101 bands, k·p interpolation between the k-points, spin-polarised): 51 s on 16 vCPUs (Intel Xeon)."]}}